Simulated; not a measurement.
{"formula": "TaRuIrGa", "space_group": "I-4m2", "property": "plasma frequency and Fermi velocity", "method": {"name": "r²SCAN", "program": "The DFT code and BoltzTraP2 26.3.1", "known_error": "In our tests on 28 metals, its plasma frequencies missed the measured ones by 13% in the median and were mostly too high, most of all in the magnets Fe and FeSn, at 1.7 and 2.6 times the measured."}, "notes": ["BoltzTraP2 interpolated the bands from 301 irreducible k-points. The sums over the Fermi surface are at 300 K, without spin–orbit coupling. The plasma frequency is Drude's, unscreened. All electrons are taken to have one mean free path λ, which isn't calculated. Correlations that make electrons heavier are left out."], "caution": "Some of these results are doubtful; see the notes after them.", "values": {"plasma_frequency_eV": 4.9, "rms_fermi_velocity_1e5_m_per_s": 7.39, "resistivity_times_mean_free_path_1e-16_ohm_m2": 15.3, "lowest_plasma_frequency_eV": 1.99, "highest_plasma_frequency_eV": 8.0, "resistivity_times_mean_free_path_along_best_axis_1e-16_ohm_m2": 5.77, "resistivity_times_mean_free_path_along_worst_axis_1e-16_ohm_m2": 87.7}, "structure": {"cell": {"a": 4.147, "c": 6.904}, "sites": [["Ta", "2a", 0, 0, 0], ["Ru", "2c", 0, 0.5, 0.25], ["Ir", "2d", 0, 0.5, 0.75], ["Ga", "2b", 0, 0, 0.5]], "relaxed_in": "r²SCAN", "starting_structure": "a calculated one from the Alexandria database"}, "ground_state": {"method": "r²SCAN", "program": "dft", "energy_above_hull_meV_per_atom": 48, "magnetic_order": "none"}, "notes_on_the_results": {"notes": ["The plasma frequency is 1.99 eV in the ab plane and 8.00 along c, with a root mean square of 4.90. On their own k-mesh, these sums have 0.25 states per eV and atom at the Fermi level.", "The resistivity times λ is 87.7 × 10⁻¹⁶ Ω m² in the ab plane and 5.77 along c, with a harmonic mean of 15.3.", "Its free electrons move almost only along one direction. Such a metal often opens a gap by a Peierls distortion, which needs a larger cell or less symmetry than the relaxation allows."]}, "run_times": {"this_property": ["r²SCAN single point with band energies, 3 runs (4 atoms, 800 k-points): from 12 s (bands at 126 k-points) to 18 s (bands at 301 k-points) on 4 vCPUs (AMD EPYC), summing to 44 s.", "BoltzTraP2, band interpolation and Boltzmann transport, 2 runs (4 atoms, 5 bands): 9 s (126 irreducible k-points) and 11 s (301 irreducible k-points) on 4 vCPUs (AMD EPYC).", "Together these used 4.3 vCPU-minutes."]}}